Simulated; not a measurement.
{"film": "amorphous Ga₂O₃", "defect": "one N in place of an O", "series": "N atoms in place of O in amorphous Ga₂O₃, from site to site", "method": "Plane-wave PAW DFT in our DFT code, at the one k-point (¼, ¼, ¼) and at the film's own fixed lattice. r²SCAN found the structures, with the middle of a smooth cutoff at 330 eV in the searches and then at 540 eV. HSE06, DD-PBE0 and HISS are single points at those structures, at 510 eV. DD-PBE0 has 1/ε∞ = 0.307 of exact exchange, by the film's calculated ε∞, and HISS is a double range-separated hybrid. An even number of electrons was relaxed without spin, and then tested for a lower magnetic state in r²SCAN, but not in the hybrids. \"HSE06, relaxed\" is no single point, but has each structure converged again in HSE06. At each charge DFT relaxed starting structures about the site. Where a first round of those gave a form of the wanted sort, with an even number of electrons, a learned potential proposed more. The lowest form of that sort was taken, which needn't be the lowest in the cell. Where hops were searched, it then settled, step by step, into any lower minimum that it reaches with its charge kept, either over less than 0.2 eV or, if that minimum is no hop away, by a way no higher than its lowest hop. The film wasn't annealed about it. At −1 it's the ion N³⁻ at the chosen O's site, or within 2.5 Å of it. At 0 that N has one hole, and at +1 it's bonded to a neighbouring O, wherever the two then lie. A lone N with two holes, or one that is bonded to several O, wasn't searched. A single hole counts as trapped if two atoms have at least 0.45 of its spin in r²SCAN, by Hirshfeld's moments. r²SCAN tends to spread a hole, and to distort the film too little about it. It may find none where a hybrid would, and the hybrids' single points may bind one too weakly. That, or a missed form, would make the correlation energy U too low. A formation energy has the Fermi level at the same method's conduction edge, counts N from ½N₂ and O from ½O₂ at rest, and has Kumagai and Oba's correction for a charge's images. A level (q/q′) is the Fermi level at which those charges' lowest forms tie. Unless they say otherwise, levels are counted from the same method's conduction edge in the perfect cell, with its atoms at rest, so a positive one is in the band. The valence edge is that cell's highest filled level, and a level under it means that the holes would rather be in the band. Two charges' forms may lie at different places, and what is calculated from both then includes the energy of that move. The edges are from a 2×2×2 mesh through Γ. Electrons that spread over more than a quarter of the atoms are the band's, and give no value. Atoms' charges and spins, lengths and harmonic wavenumbers are r²SCAN's, the last with all but the defect's own atoms held. A free energy adds the ideal gases, those atoms' modes and an O₂'s spin states, less the chosen O's three modes for each O of the film that those atoms include or replace, and no other change in the film's vibrations or edges. To see whether the glass itself had relaxed, each of r²SCAN's forms was undone and relaxed, which can miss a gain. A form one hop away wasn't, and may include one. It's the end of a hop that was recorded, and others may end lower. In, Ga and Zn count as bonded to O, F or N within 2.65, 2.35 and 2.5 Å, and to Cl within 0.35 more. Two anions are bonded within 2.1 Å, or 2.3 with Cl. A metal's count of O leaves out an added O₂. Its bond to O is broken or made if it passes that length by 0.15 Å on both sides. Coordinates are in Å from the middle of the defect's anions, or from the O that has most of a lone hole, as are a form's distances to the chosen site and to other forms. The film's change leaves out any atom that is added or taken out, with its bonds.", "film's_making": "The film is modelled by 8 cubic, periodic and stoichiometric cells of 180 atoms, with no surface and no hydrogen of their own. A learned potential cooled each from a melt, at 10 K/ps from 1,900 to 700 K, at no pressure. r²SCAN relaxed the cells to zero pressure, though a cube keeps a shear stress of about 1 GPa, and aged them: it put a vacancy (neutral, and +2) or a proton at each O, or a hydride beside each metal atom, relaxed, undid that and relaxed again, and kept any form that was over 0.04 eV lower with no O–O or metal–metal bond. A wider search can still find lower ones. A sputtered or ALD film isn't made so, and its structure may differ.", "known_errors": "At 30 sites of ten such defects in three compositions, r²SCAN's search was repeated with up to twice the starts and other random shakes. Of their 55 forms, 51 kept their energy within 0.05 eV. The other four differed by 0.3 to 0.5 eV (20 to 35% of r²SCAN's mean gap), two each way, so a search can miss a lower form. In cells four times as large, relaxed again in r²SCAN at the lower cutoff and with no new search, 55 formation energies moved by 0.13 eV, and 39 levels by 0.12 (root mean squares; both about 9% of that gap). Those of charged added O, of two holes and of two trapped electrons moved by up to 0.5. At the same structures, 16 r²SCAN levels differed in VASP by 0.04 eV, and 47 formation energies by 0.08 (root mean squares; 3 and 6% of that gap). From each method's conduction edge, 27 two-electron levels of added O, and of N, F or Cl in an O's place, lay on average 0.60 eV higher in r²SCAN than in the RPA with G₀W₀'s edge, and 0.42 higher in HSE06 (20 and 14% of G₀W₀'s gap). DD-PBE0's and HISS's differed from the RPA's by 2 and 4% of it (root mean squares).", "lab_check": "No energy or level of this defect in an amorphous film was compared with a measurement, so those and their trends with composition are unchecked. In crystals, the enthalpies of making Zn₃N₂, GaN and InN from their metals' oxides and N₂, with O₂ given off, were compared with measured ones, at 298 K and with r²SCAN's harmonic modes. HSE06's were 8% too low (0.39 eV for each N; a root mean square), which misses our bar of 0.2 eV, DD-PBE0's 8%, r²SCAN's 6% and HISS's 3%. HSE06's changes between metals were off by 22% of the measured changes, within our bar of 50%. In crystalline ZnO, the (0/−1) level's depth under the conduction edge was compared with a measured optical threshold. HSE06's was 45% too shallow (0.95 eV), which misses our bar of 0.3 eV, r²SCAN's 72%, DD-PBE0's 30% and HISS's 27%, though a threshold can overstate a level's depth. There HSE06 puts most of the neutral form's hole on N, as is observed. The level's change between oxides is unchecked. HSE06's gap of amorphous InGaZnO₄ is 21% under measured ones, and DD-PBE0's and HISS's are 8 to 9% over.", "cell": {"atoms": "Ga72 O108", "side_Å": 12.88, "film's_density_g/cm³": 5.26}, "site": "cell 2, site 148 (Ga3), an O that was chosen at random, apart from its cell's others", "that_O_in_the_perfect_film": {"its_metals_(and_how_many_O_each_has)": "Ga at 1.86 Å (5 O), Ga at 1.86 Å (5 O), Ga at 1.91 Å (5 O)", "Bader_charge_e": -1.34, "electron's_potential_energy_over_the_mean_at_O_eV": -0.17, "atoms_within_3.5_Å_of_it_xyz": "O 0.00 0.00 0.00; Ga -0.43 -1.02 1.49; Ga -0.23 1.84 0.11; Ga 1.60 0.06 -1.04; O 1.52 1.94 -0.83; O 1.46 -1.93 -1.29; O -0.69 0.63 2.65; O 1.23 -1.54 2.06; O 0.64 0.10 -2.80; O -2.18 1.80 0.65; O -0.97 2.29 -1.62; Ga 0.09 -1.76 -2.49; O -0.93 -2.87 0.52; O -2.27 -1.13 1.85; O 3.21 -0.22 -0.13; O 0.25 2.93 1.51; Ga 2.96 -0.56 1.71"}, "cell's_gap_eV": {"r²SCAN": 2.5, "HSE06": 3.67, "DD-PBE0": 4.98, "HISS": 4.73, "HSE06, relaxed": 3.7}, "calculated_static_permittivity_in_the_correction": 11.1, "charges": [{"charge": "+1", "starting_structures": "33, of which 2 shared their charge with a band, or had no bond to hold it", "it_is": "N bonded to an O", "bonds": ["O–N at 1.481 Å"], "its_anions": [{"atom": "O", "its_metals_(and_how_many_O_each_has)": "Ga at 1.96 Å (5 O)", "Bader_charge_e": -0.84}, {"atom": "N", "its_metals_(and_how_many_O_each_has)": "Ga at 1.88 Å (3 O), Ga at 1.90 Å (4 O), Ga at 1.97 Å (4 O)", "Bader_charge_e": -0.99}], "from_the_chosen_site_Å": 0.76, "film's_change": {"furthest_move": "O by 3.18 Å", "move_over_0.5_Å": "3 O and 1 Ga", "bonds_broken": "4 Ga–O", "bonds_made": "3 Ga–O"}, "atoms_within_3.5_Å_xyz": "O -0.50 -0.27 -0.47; N 0.50 0.27 0.47; Ga 0.20 -0.88 1.92; Ga 0.28 2.16 0.61; Ga 2.18 0.43 -0.55; Ga 0.47 -1.29 -1.83; O 1.99 -1.59 -0.78; O 1.34 0.53 -2.34; O -0.60 -2.47 1.27; O -0.43 2.63 -1.12; O -1.69 2.16 1.18; O 2.06 2.33 -0.22; O -1.16 -2.19 -1.90; Ga -1.79 -2.55 -0.21; O -0.92 0.14 3.03; Ga -2.27 2.26 -0.54; O 1.82 -1.32 2.62", "its_own_atoms'_wavenumbers_cm⁻¹": [887, 773, 653, 441, 354, 297], "highest_filled_Kohn–Sham_level,_where_it's_over_the_valence_edge_and_lies_at_the_defect,_from_the_conduction_edge_eV": {"r²SCAN": -2.18, "HSE06": -3.29, "DD-PBE0": -4.56, "HISS": -4.27, "HSE06, relaxed": -3.22}, "formation_energy_eV": {"r²SCAN": 5.32, "HSE06": 5.51, "DD-PBE0": 6.14, "HISS": 6.24, "HSE06, relaxed": 5.53}, "of_which_the_images'_correction_in_r²SCAN_eV": 0.1, "to_add_for_a_free_energy_eV": {"against": "1 bar of N₂ and 0.2 bar of O₂", "100 °C": -0.06}}, {"charge": "0", "starting_structures": "7, of which 1 shared their charge with a band, or had no bond to hold it", "its_anions": [{"atom": "N", "its_metals_(and_how_many_O_each_has)": "Ga at 1.86 Å (3 O), Ga at 1.90 Å (4 O), Ga at 1.94 Å (4 O)", "Bader_charge_e": -1.19, "spin": 0.77}], "atoms_with_at_least_0.1_of_the_hole's_spin": [{"atom": "N", "its_metals_(and_how_many_O_each_has)": "Ga at 1.86 Å (3 O), Ga at 1.90 Å (4 O), Ga at 1.94 Å (4 O)", "Bader_charge_e": -1.19, "spin": 0.77, "is_the_defect's_own_atom": true}], "from_the_chosen_site_Å": 0.16, "film's_change": {"furthest_move": "O by 0.77 Å", "move_over_0.5_Å": "2 O", "bonds_broken": "1 Ga–O", "bonds_made": "1 Ga–O"}, "atoms_within_3.5_Å_xyz": "N 0.00 0.00 0.00; Ga -0.56 -1.35 1.15; Ga -0.27 1.88 0.00; Ga 1.54 0.04 -1.18; O 1.47 1.92 -1.00; O 1.07 -1.68 1.94; O 1.36 -2.03 -1.38; O 0.53 0.02 -2.88; O -2.21 1.86 0.54; O -1.04 2.25 -1.76; O -2.23 -1.00 1.87; O 3.13 -0.30 -0.26; Ga 0.00 -1.85 -2.60; O -1.11 -2.99 0.37; O 1.99 0.92 2.41; O 0.31 2.94 1.36; O -1.16 1.19 2.81; Ga 2.83 -0.65 1.58", "formation_energy_eV": {"r²SCAN": 4.89, "HSE06": 4.97, "DD-PBE0": 4.99, "HISS": 5.08, "HSE06, relaxed": 4.97}}, {"charge": "−1", "starting_structures": "25", "it_is": "a nitride ion", "its_anions": [{"atom": "N", "its_metals_(and_how_many_O_each_has)": "Ga at 1.81 Å (3 O), Ga at 1.85 Å (4 O), Ga at 1.88 Å (4 O)", "Bader_charge_e": -1.65}], "from_the_chosen_site_Å": 0.17, "film's_change": {"furthest_move": "O by 0.92 Å", "move_over_0.5_Å": "2 O", "bonds_broken": "1 Ga–O", "bonds_made": "1 Ga–O"}, "atoms_within_3.5_Å_xyz": "N 0.00 0.00 0.00; Ga -0.34 -1.19 1.32; Ga -0.13 1.83 0.25; Ga 1.67 0.12 -0.84; O 1.64 2.01 -0.73; O 1.55 -1.96 -1.11; Ga 0.13 -1.64 -2.23; O 0.80 0.13 -2.70; O -0.87 2.38 -1.52; O -2.07 1.99 0.83; O 1.24 -1.60 2.20; O -1.99 -0.85 2.16; O -0.95 -2.90 0.65; O 3.31 -0.21 0.02; O 0.46 2.98 1.59; O -1.62 -2.16 -2.19", "its_own_atoms'_wavenumbers_cm⁻¹": [872, 655, 341], "highest_filled_Kohn–Sham_level,_where_it's_over_the_valence_edge_and_lies_at_the_defect,_from_the_conduction_edge_eV": {"r²SCAN": -1.7, "HSE06": -2.65, "DD-PBE0": -3.86, "HISS": -3.49, "HSE06, relaxed": -2.72}, "formation_energy_eV": {"r²SCAN": 3.43, "HSE06": 3.15, "DD-PBE0": 2.65, "HISS": 2.92, "HSE06, relaxed": 3.12}, "of_which_the_images'_correction_in_r²SCAN_eV": 0.13, "to_add_for_a_free_energy_eV": {"against": "1 bar of N₂ and 0.2 bar of O₂", "100 °C": -0.05}}], "between_the_charges'_forms_in_r²SCAN_Å": {"+1 and 0": 0.9, "+1 and −1": 0.6, "0 and −1": 0.3}, "levels_from_the_conduction_edge_eV": {"(+1/−1)": {"r²SCAN": -0.95, "HSE06": -1.18, "DD-PBE0": -1.75, "HISS": -1.66, "HSE06, relaxed": -1.21}, "(+1/0)": {"r²SCAN": -0.44, "HSE06": -0.54, "DD-PBE0": -1.15, "HISS": -1.17, "HSE06, relaxed": -0.56}, "(0/−1)": {"r²SCAN": -1.46, "HSE06": -1.83, "DD-PBE0": -2.34, "HISS": -2.16, "HSE06, relaxed": -1.85}}, "those_levels_over_the_valence_edge_eV": {"(+1/−1)": {"r²SCAN": 1.55, "HSE06": 2.49, "DD-PBE0": 3.23, "HISS": 3.07, "HSE06, relaxed": 2.5}, "(+1/0)": {"r²SCAN": 2.06, "HSE06": 3.13, "DD-PBE0": 3.83, "HISS": 3.56, "HSE06, relaxed": 3.14}, "(0/−1)": {"r²SCAN": 1.04, "HSE06": 1.85, "DD-PBE0": 2.64, "HISS": 2.57, "HSE06, relaxed": 1.85}}, "correlation_energy_U,_the_second_electron's_level_less_the_first's_eV": {"r²SCAN": -1.02, "HSE06": -1.29, "DD-PBE0": -1.19, "HISS": -0.99, "HSE06, relaxed": -1.29}, "stablest_of_these_charges_at_the_conduction_edge,_before_any_hop": {"r²SCAN": "−1", "HSE06": "−1", "DD-PBE0": "−1", "HISS": "−1", "HSE06, relaxed": "−1"}, "those_methods_agree_on_it": true, "formation_energy_of_this_site's_bare_vacancy,_before_any_settling_elsewhere,_by_charge_eV": {"+2": {"r²SCAN": 6.82, "HSE06": 7.11, "DD-PBE0": 8.22, "HISS": 8.17, "HSE06, relaxed": 7.15}, "0": {"r²SCAN": 4.55, "HSE06": 4.26, "DD-PBE0": 4.34, "HISS": 4.54, "HSE06, relaxed": 4.26}}, "energy_of_filling_it_from_½N₂,_with_electrons_at_the_conduction_edge_eV": {"from charge 0 to −1": {"r²SCAN": -1.12, "HSE06": -1.12, "DD-PBE0": -1.69, "HISS": -1.62, "HSE06, relaxed": -1.14}, "from charge +2 to −1": {"r²SCAN": -3.4, "HSE06": -3.96, "DD-PBE0": -5.57, "HISS": -5.25, "HSE06, relaxed": -4.03}}, "notes": ["At charge +1, the film doesn't go back once the defect is undone, but in r²SCAN stays 0.38 eV over where it began."], "note_on_the_runs": "A run of rough relaxations has up to four, with the time of all and the steps of the longest.", "run_times": ["rough r²SCAN relaxations of a search, in our DFT code, 44 runs (180 atoms): 64 to 4,084 s each on 4 vCPUs (AMD EPYC, Intel Xeon).", "relaxations with a learned potential, and not DFT, 2 runs (180 atoms): 8 s each on one shared H100.", "r²SCAN relaxation and single point, in our DFT code, 6 runs (180 atoms): 221 to 474 s each on 8 vCPUs (AMD EPYC, Intel Xeon).", "single points in HSE06, DD-PBE0, HISS, with the search for lower states, in our DFT code, 3 runs (180 atoms): 42 to 104 s each on one H100.", "HSE06 relaxation and single point, in our DFT code, 3 runs (180 atoms): 20 to 46 s each on one H100.", "r²SCAN force constants by finite differences, in our DFT code, 3 runs (180 atoms): 294 to 906 s each on 8 vCPUs (AMD EPYC, Intel Xeon).", "the molecule N₂ in each method, with its modes, in our DFT code (2 atoms): 323 s on 8 vCPUs (Intel Xeon).", "the molecule O₂ in each method, in our DFT code (2 atoms): 46 s on one H200.", "rough r²SCAN relaxations of a search, in our DFT code (180 atoms): 33 s on 8 vCPUs (AMD EPYC).", "single points in HSE06, DD-PBE0, HISS, with the search for lower states, in our DFT code (180 atoms): 35 s on one H200.", "HSE06 relaxation and single point, in our DFT code (180 atoms): 20 s on one H200.", "single points in r²SCAN, HSE06, DD-PBE0, HISS, with the search for lower states, in our DFT code (180 atoms): 117 s on one H200.", "single points in HSE06, with the search for lower states, in our DFT code (180 atoms): 35 s on one H200."]}